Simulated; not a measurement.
{"formula": "RhGeTe3", "space_group": "R-3", "property": "relaxed structure and formation energy", "method": {"name": "r²SCAN+rVV10", "program": "dft", "known_error": "On layered crystals in our tests, it missed measured formation enthalpies by 0.08 eV per atom and volumes by 1.9% on average. Its competing phases and elements may have used one too. Put on one zero, their energies agreed within 0.13 meV per atom in nine of ten, but about one magnetic run in fifty ended in another state."}, "notes": ["A learned potential took the relaxation's first steps, and DFT finished it. No distortion of lower symmetry was looked for, except any that an order of spins or orbitals brings, so the crystal may be unstable against one.", "The values with spin–orbit coupling rest on a further run, with no atom moved. All the others leave it out.", "The hull is built from a list of measured and predicted phases of these elements, in the same method. Most of those were relaxed by a learned potential and then loosely by DFT, which in a few left the potential's cell as it was.", "In our tests the cohesive energies of 22 transition metals missed by 0.4 eV per atom on average, and a compound carries its elements' errors in proportion.", "The formation energy is relative to fcc Rh, diamond Ge and trigonal Te.", "Our list of phases has no other structure of this formula, so none was compared.", "With spin–orbit coupling a gap in r²SCAN+rVV10 is usually too narrow, so it needn't be nearer the real one than the gap without."], "caution": "Some of these results are doubtful; see the notes after them.", "values": {"formation_energy_eV_per_atom": -0.303, "energy_above_hull_meV_per_atom": 26, "cohesive_energy_eV_per_atom": 3.78, "band_gap_eV": 0.31, "gap_is_direct": false, "least_direct_gap_eV": 0.74, "density_g_per_cm3": 6.92, "volume_Å3_per_atom": 26.79, "magnetic_order": "none", "formation_energy_with_spin_orbit_eV_per_atom": -0.296, "band_gap_with_spin_orbit_eV": 0.11, "least_direct_gap_with_spin_orbit_eV": 0.68, "dimensions_of_bonding": 2, "is_polar": false, "nearest_neighbours_Å": {"Ge–Ge": 2.38, "Ge–Te": 2.61, "Rh–Te": 2.68}, "neighbours": {"Rh": "6 Te at 2.68 Å [RhTe₆ octahedron, angles 85 to 101°]", "Ge": "1 Ge at 2.38 Å and 3 Te at 2.61 Å [GeTe₃, with angles of 117°]", "Te": "1 Ge at 2.61 Å and 2 Rh at 2.68 Å"}, "shortest_distances_of_other_pairs_Å": {"Rh–Rh": 3.93}, "lowest_mixture_of_other_formulas": [{"formula": "Rh3Te8", "space_group": "R-3", "share_of_atoms": 0.55, "formation_energy_eV_per_atom": -0.411, "structure_is_from": "the Materials Project"}, {"formula": "GeTe", "space_group": "R-3m", "share_of_atoms": 0.25, "formation_energy_eV_per_atom": -0.069, "structure_is_from": "Alexandria"}, {"formula": "Rh2Ge3Te3", "space_group": "R-3", "share_of_atoms": 0.2, "formation_energy_eV_per_atom": -0.427, "structure_is_from": "our own calculations"}], "energy_above_that_mixture_meV_per_atom": 26}, "structure": {"cell": {"a": 6.815, "c": 19.986}, "sites": [["Rh", "6c", 0, 0, 0.1652], ["Ge", "6c", 0, 0, 0.4403], ["Te", "18f", 0.0042, 0.3801, 0.4192]], "relaxed_in": "r²SCAN+rVV10", "before_relaxation": {"source": "a calculated one from the Alexandria database", "space_group": "R-3", "cell": {"a": 6.871, "c": 21.111}, "sites": [["Rh", "6c", 0, 0, 0.1658], ["Ge", "6c", 0, 0, 0.4427], ["Te", "18f", 0.0026, 0.382, 0.4228]]}}, "notes_on_the_results": {"notes": ["With a gap as narrow as this crystal's, r²SCAN+rVV10 can put the wrong valley lowest, as it does in Ge.", "Through its 6 Te, Rh shares edges with 3 Rh, and corners with 6 Ge. Through its 3 Te, Ge shares corners with 6 Rh.", "The strongest bonds, judged by their lengths, form layers, and the shortest contact between those is Te–Te at 4.05 Å.", "The relaxed crystal is itself among the listed phases, one from Alexandria.", "No moments survive from a start with parallel spins.", "The band gap is indirect, from a point near k = (0.01, 0.09, 0) to a point near k = (0.16, 0.24, 1.23). The least direct gap lies at a point near k = (0.19, 0.17, 0.88). Here k is in the reciprocal axes of the conventional cell.", "In r²SCAN+rVV10, a gap as narrow as this crystal's is often half the real one, or less."]}, "run_times": {"relaxation_and_ground_state": ["The learned potential PET-MAD, first guess at the structure, which DFT may not use (10 atoms): 13 s on 4 vCPUs (AMD EPYC).", "r²SCAN+rVV10 single point, 3 runs (10 atoms): from 10 s (4×4×4 k-mesh) to 18 s (200 k-points) on 4 vCPUs (AMD EPYC), summing to 41 s.", "r²SCAN+rVV10 relaxation, 2 runs (10 atoms): 10 s (81 k-points, 7 steps) and 13 s (196 k-points, 4 steps) on 16 vCPUs (AMD EPYC).", "r²SCAN+rVV10 single point with band energies, 3 runs (10 atoms, 98 k-points): from 8 s (bands at 34 k-points) to 11 s (bands at 91 k-points) on 16 vCPUs (AMD EPYC), summing to 28 s.", "r²SCAN+rVV10 single point with band energies, 2 runs (10 atoms, 98 k-points): 11 s (bands at 15 k-points) and 16 s (bands at 30 k-points) on 4 vCPUs (AMD EPYC).", "r²SCAN+rVV10+SOC single point with band energies, 2 runs (10 atoms, 4×4×4 k-mesh): 14 s (bands at 12 k-points) and 24 s (with a search for the band edges over many further k-points) on 16 vCPUs (AMD EPYC).", "Together these used 29 vCPU-minutes."]}}